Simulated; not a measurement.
{"formula": "Mg2CdZn2Te5", "space_group": "I-4m2", "property": "point defect", "of": {"defect": "Co on Mg's site"}, "method": {"name": "HSE06 supercell at one k-point, with the atoms held where r²SCAN+rVV10 left them after a search in PBEsol, and corrected for its size", "program": "VASP 6.6.1, with our DFT code for the band gap and the permittivities, and pydefect 0.10.1 for the correction", "known_error": "Twelve levels of V to Ni in five semiconductors, none an oxide or halide, lay 0.2 eV too near the valence band on average and up to 0.75."}, "notes": ["Charges from +3 to −3 were calculated, in a supercell of 50 atoms whose images lie 9.9 Å apart. There, at one mean-value k-point, away from Γ, VASP relaxed 31 defect structures with PBEsol, and then, with r²SCAN+rVV10, the best at each charge that the defect held. A relaxation stops, often at its first step in the second functional, once it is predicted to gain under 4 meV more in the first or 8 meV in the second, and that gain is counted. One that runs out of steps may have up to 50 meV left. The size correction (after Kumagai and Oba) uses a static permittivity of 8.8 to 9.2 by axis.", "Where Co has a partly filled d or f shell, its levels are less sure, since its structures and spins are r²SCAN's, and a hybrid too can misplace such a shell.", "Only the nearest neighbours are listed, so longer bonds may be left out.", "The remaining notes are on the crystal's structure and ground state.", "The gap in r²SCAN+rVV10 is typically 20 to 30% too narrow, by our tests.", "With spin–orbit coupling a gap in r²SCAN+rVV10 is usually too narrow, so it needn't be nearer the real one than the gap without."], "structure": {"cell": {"a": 4.446, "c": 31.845}, "sites": [["Mg", "4e", 0, 0, 0.1979], ["Cd", "2a", 0, 0, 0], ["Zn", "4e", 0, 0, 0.4005], ["Te", "2c", 0, 0.5, 0.25], ["Te", "4f", 0, 0.5, 0.0538], ["Te", "4f", 0, 0.5, 0.6456]], "relaxed_in": "r²SCAN+rVV10", "starting_structure": "a calculated one, made by putting other elements into a structure from the Materials Project or the Crystallography Open Database and relaxing it with the learned potential PET-OMat"}, "values": {"host_band_gap_eV": 2.33, "stable_charges": [0, -1], "transition_levels": [{"charges": "0/-1", "above_valence_band_eV": 1.86, "below_conduction_band_eV": 0.47}]}, "ground_state": {"method": "r²SCAN+rVV10", "program": "our DFT code", "energy_above_hull_meV_per_atom": 15, "magnetic_order": "none"}, "notes_on_the_results": {"notes": ["VASP then ran HSE06 on two of the defect's structures and on the perfect cell, with the atoms held. Those are the states that were stable in r²SCAN or might become so, and the hybrid hasn't tested any other charge. The valence-band top is the perfect cell's highest level, moved by r²SCAN's step from its k-point to the true top, and the gap of 2.3 eV is HSE06's by our DFT code. These values leave out spin–orbit coupling, which narrows the ground state's gap by 0.26 eV.", "As the Fermi level rises through the gap, the defect's charge goes from 0 to −1. (0/−1) lies 1.86 eV above the valence-band top and 0.47 eV below the conduction-band bottom. No positive state was found to be stable in the gap.", "Counting from the valence-band top, the study from r²SCAN+rVV10's energies, in the same gap, has (0/−1) at 1.70 eV.", "At a charge of 0, with three unpaired electrons and 94% of the atoms' spin on one Co, it has 4 Te at 2.62 Å, where Mg had 4 Te at 2.78 Å. At a charge of −1, with two unpaired electrons and 99% of the atoms' spin on one Co, it has 4 Te at 2.59 to 2.65 Å, where Mg had 4 Te at 2.78 Å."]}, "run_times": {"this_property": ["Our DFT code, r²SCAN single point, 2 runs (10 atoms): 8 s (25 k-points) and 16 s (144 k-points) on 4 vCPUs (AMD EPYC).", "Our DFT code, r²SCAN single point with band energies, 5 runs (10 atoms): from 8 s (25 k-points, bands at 6 k-points) to 22 s (25 k-points, bands at 49 k-points) on 4 vCPUs (AMD EPYC), summing to 61 s.", "Our DFT code, HSE06 single point with band energies (10 atoms, 25 k-points, bands at 1 k-point): 42 s on 16 vCPUs (AMD EPYC).", "Our DFT code, r²SCAN DFPT Γ-point phonons, permittivity and Born charges with their ground state (10 atoms, 49 k-points, 200-point k-mesh for the density and further k-points of its own for the field's response): 72 s on 16 vCPUs (AMD EPYC).", "pydefect, finite-size charge corrections, 35 runs: 2 to 3 s each on 4 vCPUs (AMD EPYC), summing to 78 s.", "Its runs, timed or not, include those on the perfect crystal, and the semilocal search for the defect's structures."]}}